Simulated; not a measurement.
{"formula": "Cd(H2PO4)2·2H2O", "space_group": "P2_1/c", "property": "band gap under pressure", "method": {"name": "r²SCAN+rVV10, from cells of slightly less and more volume with the shape and atoms relaxed, at 0 K", "program": "dft", "known_error": "In our tests of r²SCAN on nine mostly stiff crystals without moments, the gap's dE/d ln V was on average 1.0 eV from the measured one and its dE/dP 7 meV per GPa, though a soft crystal's error per GPa can be many times that."}, "notes": ["Its molecules, chains or layers are only weakly bound to one another, so the modulus, and any slope per GPa, is rough.", "The remaining notes are on the crystal's structure and ground state.", "The gap in r²SCAN+rVV10 is typically 20 to 30% too narrow, by our tests."], "values": {"gap_slope_with_pressure_meV_per_GPa": 84.2, "gap_slope_with_log_volume_eV": -3.07, "least_direct_gap_slope_with_log_volume_eV": -3.07, "hydrostatic_bulk_modulus_GPa": 36.4}, "structure": {"cell": {"a": 5.278, "b": 10.446, "c": 8.82, "beta": 125.3}, "sites": [["Cd", "2a", 0, 0, 0], ["H", "4e", 0.1315, 0.2272, 0.5193], ["H", "4e", 0.3702, 0.5792, 0.31], ["H", "4e", 0.3799, 0.0449, 0.7125], ["H", "4e", 0.4272, 0.6058, 0.0808], ["P", "4e", 0.0847, 0.7175, 0.8304], ["O", "4e", 0.043, 0.1765, 0.866], ["O", "4e", 0.1491, 0.6403, 0.3646], ["O", "4e", 0.1587, 0.1784, 0.6278], ["O", "4e", 0.3852, 0.6363, 0.9609], ["O", "4e", 0.5141, 0.0378, 0.2351]], "relaxed_in": "r²SCAN+rVV10", "starting_structure": "a calculated one from the Materials Project"}, "ground_state": {"method": "r²SCAN+rVV10", "program": "dft", "energy_above_hull_meV_per_atom": 0, "band_gap_eV": 5.13, "magnetic_order": "none"}, "notes_on_the_results": {"notes": ["With 2% less and more volume (steps of 0.02 in ln V), and the shape and atoms relaxed, the pressure changes by +0.76 and −0.69 GPa, which is a bulk modulus of 36.4 GPa. Each 1% of volume changes a by 0.55%, b by 0.04% and c by 0.09%, and the angles too.", "The r²SCAN+rVV10 gap changes by +61 meV when squeezed and by −61 meV when stretched, so dE/d ln V is −3.07 eV and dE/dP is 84.2 meV per GPa.", "The gap stays direct, so the least direct gap has nearly the same slope."]}, "run_times": {"this_property": ["r²SCAN+rVV10 relaxation in a fixed cell, 9 runs (42 atoms, 108 k-points): from 17 s (1 step) to 53 s (8 steps) on 16 vCPUs (AMD EPYC), summing to 4.5 min.", "r²SCAN+rVV10 single point with band energies, 3 runs (42 atoms, 36 k-points, bands at 34 k-points): 11 to 14 s each on 16 vCPUs (AMD EPYC), summing to 39 s.", "Together these used 83 vCPU-minutes."]}}